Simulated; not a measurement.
{"formula": "YMgScSe4", "space_group": "Imma", "property": "infrared spectrum", "method": {"name": "r²SCAN+rVV10, from the harmonic vibrations at Γ and the Born charges, with the response to a field in r²SCAN", "program": "dft", "known_error": "In our tests of r²SCAN on 200 measured infrared and Raman lines of 41 crystals, half of the frequencies were within 1.6% and nine in ten within 7%, soft ones worst, but no intensity was compared with a measurement."}, "notes": ["By symmetry, the optical modes are 5Ag + 2B1g + 4B2g + 4B3g, seen in Raman spectra alone; 8B1u + 6B2u + 6B3u, seen in infrared spectra alone; and 4Au, seen in neither.", "Only a few kinds of bond are examined in naming a mode's motion, so it may also stretch others.", "The lines are at their harmonic, transverse frequencies. Stability away from Γ wasn't calculated. Intensities are areas, averaged over directions and for a mole of the formula as it's written. A relative one has the largest as 100, and is null where symmetry forbids the line. Brackets give the direction of the field that is absorbed. Only the main shares of the kinetic energy are given.", "The remaining notes are on the crystal's structure and ground state.", "The gap in r²SCAN+rVV10 is typically 20 to 30% too narrow, by our tests."], "caution": "Some of these results are doubtful; see the notes after them.", "structure": {"cell": {"a": 7.972, "b": 8.092, "c": 11.37}, "sites": [["Y", "4a", 0, 0, 0], ["Mg", "4e", 0, 0.25, 0.6267], ["Sc", "4c", 0.25, 0.25, 0.25], ["Se", "8h", 0, 0.0191, 0.2497], ["Se", "8i", 0.2468, 0.25, 0.0117]], "relaxed_in": "r²SCAN+rVV10", "starting_structure": "a calculated one from the Alexandria database"}, "values": {"infrared_active_lines": 20, "strongest_line_cm-1": 168, "its_intensity_km_per_mol": 454, "total_intensity_km_per_mol": 2912, "highest_polar_longitudinal_frequency_cm-1": 312, "lines": [{"frequency_cm-1": 54, "symmetry": "Au", "relative_intensity": null, "raman_active": false, "kinetic_energy": "Se 56%, Y 38%"}, {"frequency_cm-1": 56, "symmetry": "B2u (∥ b)", "relative_intensity": 0, "raman_active": false, "kinetic_energy": "Se 53%, Y 41%"}, {"frequency_cm-1": 64, "symmetry": "B3u (∥ a)", "relative_intensity": 0, "raman_active": false, "kinetic_energy": "Se 65%, Sc 21%"}, {"frequency_cm-1": 82, "symmetry": "B2u (∥ b)", "relative_intensity": 0, "raman_active": false, "kinetic_energy": "Se 61%, Y 23%"}, {"frequency_cm-1": 87, "symmetry": "B1u (∥ c)", "relative_intensity": 2, "raman_active": false, "kinetic_energy": "Se 65%"}, {"frequency_cm-1": 91, "symmetry": "B3u (∥ a)", "relative_intensity": 6, "raman_active": false, "kinetic_energy": "Se 73%"}, {"frequency_cm-1": 97, "symmetry": "B1u (∥ c)", "relative_intensity": 2, "raman_active": false, "kinetic_energy": "Se 51%, Y 35%"}, {"frequency_cm-1": 103, "symmetry": "Au", "relative_intensity": null, "raman_active": false, "kinetic_energy": "Se 60%, Sc 26%"}, {"frequency_cm-1": 115, "symmetry": "B2g", "relative_intensity": null, "raman_active": true, "kinetic_energy": "Se 97%"}, {"frequency_cm-1": 116, "symmetry": "B1g", "relative_intensity": null, "raman_active": true, "kinetic_energy": "Se 100%"}, {"frequency_cm-1": 117, "symmetry": "B3g", "relative_intensity": null, "raman_active": true, "kinetic_energy": "Se 90%"}, {"frequency_cm-1": 121, "symmetry": "Ag", "relative_intensity": null, "raman_active": true, "kinetic_energy": "Se 94%"}, {"frequency_cm-1": 130, "symmetry": "B1g", "relative_intensity": null, "raman_active": true, "kinetic_energy": "Se 100%"}, {"frequency_cm-1": 131, "symmetry": "B3g", "relative_intensity": null, "raman_active": true, "kinetic_energy": "Se 92%"}, {"frequency_cm-1": 134, "symmetry": "Ag", "relative_intensity": null, "raman_active": true, "kinetic_energy": "Se 88%"}, {"frequency_cm-1": 136, "symmetry": "B2g", "relative_intensity": null, "raman_active": true, "kinetic_energy": "Se 84%, Mg 16%"}, {"frequency_cm-1": 161, "symmetry": "B2g", "relative_intensity": null, "raman_active": true, "kinetic_energy": "Se 96%"}, {"frequency_cm-1": 162, "symmetry": "B1u (∥ c)", "relative_intensity": 62, "raman_active": false, "kinetic_energy": "Se 49%, Y 46%"}, {"frequency_cm-1": 164, "symmetry": "Ag", "relative_intensity": null, "raman_active": true, "kinetic_energy": "Se 96%"}, {"frequency_cm-1": 164, "symmetry": "B3g", "relative_intensity": null, "raman_active": true, "kinetic_energy": "Se 96%"}, {"frequency_cm-1": 165, "symmetry": "B2u (∥ b)", "relative_intensity": 0, "raman_active": false, "kinetic_energy": "Se 48%, Y 43%"}, {"frequency_cm-1": 168, "symmetry": "B2u (∥ b)", "relative_intensity": 100, "raman_active": false, "kinetic_energy": "Y 61%, Se 35%"}, {"frequency_cm-1": 170, "symmetry": "Au", "relative_intensity": null, "raman_active": false, "kinetic_energy": "Sc 46%, Se 36%, Y 18%", "motion": "stretches Sc–Se"}, {"frequency_cm-1": 173, "symmetry": "B3u (∥ a)", "relative_intensity": 49, "raman_active": false, "kinetic_energy": "Y 34%, Se 34%, Sc 30%", "motion": "stretches Sc–Se"}, {"frequency_cm-1": 175, "symmetry": "B3u (∥ a)", "relative_intensity": 96, "raman_active": false, "kinetic_energy": "Sc 76%, Se 24%", "motion": "stretches Sc–Se"}, {"frequency_cm-1": 180, "symmetry": "B1u (∥ c)", "relative_intensity": 0, "raman_active": false, "kinetic_energy": "Se 60%, Y 28%"}, {"frequency_cm-1": 181, "symmetry": "Au", "relative_intensity": null, "raman_active": false, "kinetic_energy": "Se 48%, Y 30%, Sc 22%", "motion": "stretches Sc–Se"}, {"frequency_cm-1": 189, "symmetry": "B1u (∥ c)", "relative_intensity": 58, "raman_active": false, "kinetic_energy": "Se 59%, Sc 31%"}, {"frequency_cm-1": 207, "symmetry": "Ag", "relative_intensity": null, "raman_active": true, "kinetic_energy": "Se 99%"}, {"frequency_cm-1": 246, "symmetry": "B2u (∥ b)", "relative_intensity": 96, "raman_active": false, "kinetic_energy": "Mg 48%, Se 35%", "motion": "stretches Mg–Se"}, {"frequency_cm-1": 250, "symmetry": "B3u (∥ a)", "relative_intensity": 36, "raman_active": false, "kinetic_energy": "Se 35%, Sc 32%, Y 19%", "motion": "stretches Sc–Se"}, {"frequency_cm-1": 250, "symmetry": "B1u (∥ c)", "relative_intensity": 71, "raman_active": false, "kinetic_energy": "Se 37%, Sc 29%, Mg 23%", "motion": "stretches Sc–Se and Mg–Se"}, {"frequency_cm-1": 260, "symmetry": "B3g", "relative_intensity": null, "raman_active": true, "kinetic_energy": "Mg 78%, Se 22%", "motion": "stretches Mg–Se"}, {"frequency_cm-1": 264, "symmetry": "B1u (∥ c)", "relative_intensity": 0, "raman_active": false, "kinetic_energy": "Sc 35%, Mg 33%, Y 27%", "motion": "stretches Sc–Se and Mg–Se"}, {"frequency_cm-1": 269, "symmetry": "B3u (∥ a)", "relative_intensity": 42, "raman_active": false, "kinetic_energy": "Mg 66%, Sc 22%", "motion": "stretches Mg–Se"}, {"frequency_cm-1": 270, "symmetry": "Ag", "relative_intensity": null, "raman_active": true, "kinetic_energy": "Mg 77%, Se 23%", "motion": "stretches Mg–Se"}, {"frequency_cm-1": 270, "symmetry": "B2u (∥ b)", "relative_intensity": 0, "raman_active": false, "kinetic_energy": "Sc 55%, Mg 33%", "motion": "stretches Sc–Se"}, {"frequency_cm-1": 272, "symmetry": "B2g", "relative_intensity": null, "raman_active": true, "kinetic_energy": "Mg 78%, Se 22%", "motion": "stretches Mg–Se"}, {"frequency_cm-1": 276, "symmetry": "B1u (∥ c)", "relative_intensity": 21, "raman_active": false, "kinetic_energy": "Sc 57%, Mg 24%", "motion": "stretches Sc–Se"}]}, "ground_state": {"method": "r²SCAN+rVV10", "program": "dft", "energy_above_hull_meV_per_atom": 13, "magnetic_order": "none"}, "notes_on_the_results": {"notes": ["The second strongest line, at 246 cm⁻¹, is 96% as strong as the strongest, so a small error could make them change places.", "The Born charges, as means over directions and each element's atoms, are 3.55 for Y, 2.45 for Mg, 3.55 for Sc and −2.39 for Se. A line's dipole needn't follow from the mean Born charges, since their principal values run from 2.51 to 5.17 for Y and from 2.62 to 4.92 for Sc."]}, "run_times": {"this_property": ["r²SCAN+rVV10 finite-difference Γ-point phonons with their ground state (14 atoms, 48 k-points): 83 s on 16 vCPUs (AMD EPYC).", "r²SCAN DFPT permittivity and Born charges with their ground state (14 atoms, 48 k-points, further k-points of its own for the field's response): 52 s on 16 vCPUs (AMD EPYC).", "Together these used 36 vCPU-minutes."]}}